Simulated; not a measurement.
{"formula": "CaCrP2O7", "space_group": "P-1", "property": "electric field gradients and quadrupole couplings", "method": {"name": "r²SCAN+U (U = 1 eV on Cr)", "program": "dft", "known_error": "In our tests on 74 crystals, none a known magnet or with a U, 83 quadrupole couplings lay typically 10% from the measured ones, but small ones can be far off, and in four salts with nearly degenerate d orbitals Fe's Mössbauer splittings were mostly 1.6 to 3 times too large."}, "notes": ["The gradients are for atoms at rest. Vzz is the tensor's principal value of largest size. A coupling is the size of eQVzz/h, for the isotope's tabulated quadrupole moment Q (Stone, IAEA, INDC(NDS)-0833, 2021). A site's number counts its element's sites in the structure's order.", "The gradients are those of the magnetic state, whose order, uneven filling of the orbitals or slight distortion can give a site a gradient or an asymmetry that the structure's symmetry forbids. Where it makes a site's atoms differ, the largest is given. An NQR line leaves out the hyperfine field of that order, which would split it.", "The remaining notes are on the crystal's structure and ground state.", "In our tests on oxides, the gap in r²SCAN with a U missed measured ones by 0.5 eV on average, and was about as often too wide as too narrow.", "r²SCAN+U can choose the wrong magnetic order, or give one to a crystal that really has none."], "caution": "The crystal's structure or ground state is in some doubt; see the notes after the results.", "values": {"sites": {"Ca": {"Vzz_1e21_V_per_m2": 2.89, "asymmetry": 0.42, "isotope": "43Ca", "quadrupole_coupling_size_MHz": 2.85, "highest_NQR_line_MHz": 0.6}, "Cr": {"Vzz_1e21_V_per_m2": -2.37, "asymmetry": 0.65, "isotope": "53Cr", "quadrupole_coupling_size_MHz": 8.58, "highest_NQR_line_MHz": 4.58}, "P1": {"Vzz_1e21_V_per_m2": 5.02, "asymmetry": 0.43}, "P2": {"Vzz_1e21_V_per_m2": 6.66, "asymmetry": 0.32}, "O1": {"Vzz_1e21_V_per_m2": 8.45, "asymmetry": 0.1, "Vzz_axis": "towards a neighbouring P", "isotope": "17O", "quadrupole_coupling_size_MHz": 5.23, "highest_NQR_line_MHz": 1.57}, "O2": {"Vzz_1e21_V_per_m2": 8.13, "asymmetry": 0.37, "Vzz_axis": "towards a neighbouring P", "isotope": "17O", "quadrupole_coupling_size_MHz": 5.03, "highest_NQR_line_MHz": 1.47}, "O3": {"Vzz_1e21_V_per_m2": 9.14, "asymmetry": 0.42, "Vzz_axis": "towards a neighbouring P", "isotope": "17O", "quadrupole_coupling_size_MHz": 5.66, "highest_NQR_line_MHz": 1.64}, "O4": {"Vzz_1e21_V_per_m2": 9.45, "asymmetry": 0.28, "Vzz_axis": "towards a neighbouring P", "isotope": "17O", "quadrupole_coupling_size_MHz": 5.85, "highest_NQR_line_MHz": 1.73}, "O5": {"Vzz_1e21_V_per_m2": 7.82, "asymmetry": 0.18, "Vzz_axis": "towards a neighbouring P", "isotope": "17O", "quadrupole_coupling_size_MHz": 4.84, "highest_NQR_line_MHz": 1.44}, "O6": {"Vzz_1e21_V_per_m2": 9.05, "asymmetry": 0.62, "Vzz_axis": "towards a neighbouring P", "isotope": "17O", "quadrupole_coupling_size_MHz": 5.6, "highest_NQR_line_MHz": 1.58}, "O7": {"Vzz_1e21_V_per_m2": 13.4, "asymmetry": 0.31, "Vzz_axis": "at 22° to its shortest bond (to P)", "isotope": "17O", "quadrupole_coupling_size_MHz": 8.28, "highest_NQR_line_MHz": 2.44}}}, "structure": {"cell": {"a": 6.239, "b": 6.467, "c": 7.06, "alpha": 82.68, "beta": 88.43, "gamma": 68.1}, "sites": [["Ca", "2i", 0.2151, 0.2638, 0.3826], ["Cr", "2i", 0.231, 0.8853, 0.8359], ["P", "2i", 0.2639, 0.7747, 0.374], ["P", "2i", 0.332, 0.3491, 0.8821], ["O", "2i", 0.103, 0.9881, 0.2536], ["O", "2i", 0.1459, 0.6206, 0.4586], ["O", "2i", 0.1639, 0.591, 0.8712], ["O", "2i", 0.2476, 0.1985, 0.7831], ["O", "2i", 0.3867, 0.8497, 0.5187], ["O", "2i", 0.4257, 0.2486, 0.0851], ["O", "2i", 0.4479, 0.6308, 0.2345]], "relaxed_in": "r²SCAN+U (U = 1 eV on Cr)", "starting_structure": "a measured one from the Crystallography Open Database"}, "ground_state": {"method": "r²SCAN+U", "program": "dft", "energy_above_hull_meV_per_atom": 15, "magnetic_order": "antiferromagnetic"}, "notes_on_the_results": {"notes": ["By Löwdin's projections, O3's p orbital along the axis of Vzz holds 1.56 electrons, and the two across it 1.78 each on average; O4's p orbital along the axis of Vzz holds 1.56 electrons, and the two across it 1.78 each on average; O7's p orbital along the axis of Vzz holds 1.49 electrons, and the two across it 1.81 each on average. These counts move charge from anions to cations, so they compare only between sites with like neighbours, and to about 0.03 electron. They can explain a change of tens of percent in a gradient, but no smaller one.", "The remaining notes are on the crystal's structure and ground state.", "The electrons with a U may settle in several states, and this is the lowest that a search found in this cell."]}, "run_times": {"this_property": ["r²SCAN+U single point with electric field gradients (44 atoms, 84 k-points, spin-polarised): 73 s on 16 vCPUs (AMD EPYC).", "r²SCAN+U single point (44 atoms, 84 k-points, spin-polarised): 2.0 min on 16 vCPUs (AMD EPYC).", "Together these used 52 vCPU-minutes."]}}